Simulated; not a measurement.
{"formula": "EuHI", "space_group": "P4/nmm", "property": "magnetic ground state among collinear orders", "method": {"name": "r²SCAN+rVV10", "program": "dft", "known_error": "On compounds whose moments are Eu's in our tests, it told rightly whether a magnet has a net moment or is an antiferromagnet in 40 of 65, gave a net moment to 25 of the 51 antiferromagnets, and gave moments to all 6 that have no magnetic order. Its competing phases and elements may have used any of our builds. Put on one zero, their energies agreed within 0.13 meV per atom in nine of ten, but about one magnetic run in fifty ended in another state."}, "notes": ["The moments are spins alone, and a site's is that within a sphere whose radius is about 0.4 of its atom's shortest bond.", "The values with spin–orbit coupling rest on a further run, with no atom moved and the spins started along c. All the others leave it out.", "r²SCAN can make the volume of a compound of divalent Eu 5% too small.", "r²SCAN puts europium's filled 4f states too high, so the real gap may be much wider than r²SCAN's.", "With spin–orbit coupling a gap in r²SCAN+rVV10 is usually too narrow, so it needn't be nearer the real one than the gap without."], "caution": "Some of these results are doubtful; see the notes after them.", "values": {"magnetic_order": "ferromagnetic", "kind_of_order_is_decided_in_this_method": true, "net_moment_μB_per_formula_unit": 7.0, "magnetisation_T": 1.11, "site_moments_μB": {"Eu": 6.71, "I": -0.03}, "with_spin_orbit": {"sizes_of_spin_moments_μB": {"Eu": 6.68}, "net_spin_moment_μB_per_formula_unit": 6.98}, "without_it_on_the_same_k_points": {"sizes_of_spin_moments_μB": {"Eu": 6.71}, "net_spin_moment_μB_per_formula_unit": 7.0}, "list_of_orders": [{"order": "parallel spins", "energy_meV_per_magnetic_atom": 0}, {"order": "spins opposed in none of the Eu–Eu pairs at 3.88 Å, none at 4.21 Å and all at 6.55 Å", "energy_meV_per_magnetic_atom": 1.2}, {"order": "spins opposed in 1/4 of the Eu–Eu pairs at 3.88 Å, half at 4.21 Å and 1/4 at 6.55 Å", "energy_meV_per_magnetic_atom": 3.7}, {"order": "spins opposed in half of the Eu–Eu pairs at 3.88 Å, all at 4.21 Å and half at 6.55 Å", "energy_meV_per_magnetic_atom": 6.7}, {"order": "spins opposed in all of the Eu–Eu pairs at 3.88 Å, none at 4.21 Å and none at 6.55 Å", "energy_meV_per_magnetic_atom": 11.5}]}, "structure": {"origin_choice": 2, "cell": {"a": 4.207, "c": 8.334}, "sites": [["Eu", "2c", 0.25, 0.25, 0.1499], ["H", "2a", 0.75, 0.25, 0], ["I", "2c", 0.25, 0.25, 0.6718]], "relaxed_in": "r²SCAN+rVV10", "starting_structure": "a calculated one, made by putting other elements into a structure from the Materials Project or the Crystallography Open Database and relaxing it with the learned potential PET-OMat"}, "ground_state": {"method": "r²SCAN+rVV10", "program": "dft", "energy_above_hull_meV_per_atom": 0}, "notes_on_the_results": {"notes": ["By their coarse meshes of k-points, the list's energies can be several meV off.", "The pairs that I bridges at over 140° are Eu–I–Eu at 8.33 Å (180°).", "This is the lowest state found from 12 collinear starts. The list's distances and energies, per Eu, are from rougher runs with fewer k-points, on the structure relaxed from parallel spins. With the full k-points, and relaxed only where that promised a gain, the best other state lies 1.2 meV per Eu higher. The list leaves out further states, from +6.9 up."]}}